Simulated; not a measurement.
{"formula": "K2CaSi4O10", "space_group": "P-1", "property": "relaxed structure and formation energy", "method": {"name": "r²SCAN", "program": "dft", "known_error": "On oxides and halides in our tests, it missed measured formation enthalpies by 0.07 eV per atom and volumes by 1% on average. Its competing phases and elements may have used any of our builds. Put on one zero, their energies agreed within 0.13 meV per atom in nine of ten, but about one magnetic run in fifty ended in another state."}, "notes": ["A learned potential took the relaxation's first steps, and DFT finished it. No distortion of lower symmetry was looked for, except any that an order of spins or orbitals brings, so the crystal may be unstable against one.", "The hull is built from a list of measured and predicted phases of these elements, in the same method. Most of those were relaxed by a learned potential and then loosely by DFT, which in a few left the potential's cell as it was.", "A label such as K1 counts that element's sites, in the structure's order.", "The formation energy is relative to bcc K, fcc Ca, diamond Si and O₂ molecules.", "Our list of phases has no other structure of this formula, so none was compared.", "The gap in r²SCAN is typically 20 to 30% too narrow, by our tests."], "structure": {"cell": {"a": 7.094, "b": 8.455, "c": 10.266, "alpha": 104.63, "beta": 100.65, "gamma": 113.55}, "sites": [["K", "2i", 0.1567, 0.3191, 0.4991], ["K", "2i", 0.2087, 0.6893, 0.9254], ["Ca", "2i", 0.2562, 0.2073, 0.0922], ["Si", "2i", 0.1204, 0.8798, 0.2403], ["Si", "2i", 0.281, 0.6146, 0.3106], ["Si", "2i", 0.3129, 0.1419, 0.751], ["Si", "2i", 0.4106, 0.8159, 0.6383], ["O", "2i", 0.0728, 0.1302, 0.6902], ["O", "2i", 0.0806, 0.9104, 0.093], ["O", "2i", 0.1359, 0.6863, 0.2192], ["O", "2i", 0.1782, 0.3975, 0.2421], ["O", "2i", 0.2722, 0.6729, 0.4733], ["O", "2i", 0.2776, 0.9332, 0.6716], ["O", "2i", 0.3466, 0.0467, 0.361], ["O", "2i", 0.4039, 0.2124, 0.9178], ["O", "2i", 0.4215, 0.7065, 0.7408], ["O", "2i", 0.4658, 0.2776, 0.682]], "relaxed_in": "r²SCAN", "before_relaxation": {"source": "a calculated one from the Open Quantum Materials Database", "space_group": "P-1", "cell": {"a": 7.088, "b": 8.33, "c": 10.241, "alpha": 104.21, "beta": 100.6, "gamma": 114.3}, "sites": [["K", "2i", 0.1557, 0.3126, 0.4984], ["K", "2i", 0.2116, 0.696, 0.9259], ["Ca", "2i", 0.2577, 0.2113, 0.0916], ["Si", "2i", 0.1185, 0.8794, 0.2404], ["Si", "2i", 0.2723, 0.6069, 0.3103], ["Si", "2i", 0.3168, 0.1437, 0.7525], ["Si", "2i", 0.4081, 0.809, 0.6387], ["O", "2i", 0.0744, 0.129, 0.6883], ["O", "2i", 0.081, 0.9109, 0.0918], ["O", "2i", 0.127, 0.6791, 0.2169], ["O", "2i", 0.1661, 0.3844, 0.2424], ["O", "2i", 0.2612, 0.6646, 0.4732], ["O", "2i", 0.2772, 0.9292, 0.6757], ["O", "2i", 0.3473, 0.0494, 0.3638], ["O", "2i", 0.4094, 0.2184, 0.9204], ["O", "2i", 0.4185, 0.6939, 0.7399], ["O", "2i", 0.4709, 0.2819, 0.6813]]}}, "values": {"formation_energy_eV_per_atom": -2.964, "energy_above_hull_meV_per_atom": 0, "cohesive_energy_eV_per_atom": 5.96, "band_gap_eV": 5.08, "gap_is_direct": false, "least_direct_gap_eV": 5.12, "density_g_per_cm3": 2.51, "volume_Å3_per_atom": 15.21, "magnetic_order": "none", "dimensions_of_bonding": 3, "is_polar": false, "nearest_neighbours_Å": {"Si–O": 1.57, "Ca–O": 2.24, "K–O": 2.59}, "neighbours": {"K1": "9 O at 2.81 to 3.32 Å [1 more O at 3.86 Å]", "K2": "6 O at 2.59 to 3.16 Å [1 more O at 3.69 Å]", "Ca": "5 O at 2.24 to 2.40 Å [CaO₅ trigonal bipyramid]", "Si1, Si2, Si3 and Si4": "4 O at 1.57 to 1.66 Å [SiO₄ tetrahedron, angles 103 to 114°]", "O1": "2 Si at 1.64 and 1.66 Å (133° apart) and 2 K at 2.83 and 3.32 Å", "O2": "1 Si at 1.59 Å, 2 Ca at 2.32 and 2.40 Å and 1 K at 2.76 Å", "O3 and O5": "2 Si at 1.64 to 1.65 Å (137 to 145° apart) and 2 K at 2.87 to 3.16 Å", "O4": "1 Si at 1.58 Å, 1 Ca at 2.24 Å and 2 K at 2.65 and 2.89 Å", "O6 and O10": "2 Si at 1.63 to 1.64 Å (141 to 142° apart) and 1 K at 2.81 to 2.82 Å", "O7": "2 Si at 1.64 and 1.65 Å (136° apart) and 1 K at 3.27 Å", "O8": "1 Si at 1.57 Å, 1 Ca at 2.24 Å and 1 K at 2.59 Å", "O9": "1 Si at 1.58 Å, 1 Ca at 2.30 Å and 2 K at 2.63 and 3.11 Å"}, "shortest_distances_of_other_pairs_Å": {"Si–Si": 3.02, "K–Si": 3.34, "Ca–Si": 3.38, "K–Ca": 3.59, "Ca–Ca": 3.61}, "lowest_mixture_of_other_formulas": [{"formula": "K2Ca4Si8O21", "space_group": "P-1", "share_of_atoms": 0.515, "formation_energy_eV_per_atom": -3.106, "structure_is_from": "the Materials Project"}, {"formula": "K2Si2O5", "space_group": "P2_1/c", "share_of_atoms": 0.265, "formation_energy_eV_per_atom": -2.738, "structure_is_by_analogy": true}, {"formula": "K2Si4O9", "space_group": "P6_3/m", "share_of_atoms": 0.221, "formation_energy_eV_per_atom": -2.862, "structure_is_from": "the Materials Project"}], "energy_above_that_mixture_meV_per_atom": -9}, "notes_on_the_results": {"notes": ["Through its 5 O, Ca shares an edge with 1 Ca, and corners with 5 Si. Through its 4 O, Si1 shares corners with 2 Ca and 3 Si (Si–O–Si 133 to 137°). Through their 4 O, Si2 to Si4 each share corners with 1 Ca and 3 Si (Si–O–Si 133 to 145°). That count leaves out K.", "The K₂Si₂O₅ in the mixture lies 4 meV per atom below a measured form, which is in space group Cc (COD 2003026).", "The relaxed crystal is itself among the listed phases, one from OQMD.", "No moments survive from a start with parallel spins.", "The band gap is indirect, from a point near k = (0.26, −0.48, 0.58) to Γ. The least direct gap lies at Γ. Here k is in the reciprocal axes of the conventional cell."]}, "run_times": {"relaxation_and_ground_state": ["The learned potential PET-MAD, first guess at the structure, which DFT may not use (34 atoms): 29 s on 4 vCPUs (AMD EPYC).", "r²SCAN single point, 2 runs (34 atoms): 15 s (24 k-points, spin-polarised) and 24 s (96 k-points) on 16 vCPUs (AMD EPYC).", "r²SCAN relaxation (34 atoms, 24 k-points, 6 steps): 4 s on one H100 GPU.", "r²SCAN single point with band energies, 2 runs (34 atoms, 24 k-points): 58 s (bands at 22 k-points) and 1.7 min (bands at 93 k-points) on 4 vCPUs (Intel Xeon).", "Together these used 23 vCPU-minutes and 4 s of an H100."]}}